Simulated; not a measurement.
{"film": "amorphous In–Ga–Zn oxide (In:Ga:Zn = 3:1:1)", "defect": "one added H", "method": "Plane-wave PAW DFT in VASP 6.6.1, with the potentials In_d, Ga_d_GW, Zn, O and H, at 450 eV, in a periodic amorphous cell of about 72 metal atoms, made self-consistent at the one k-point (¼, ¼, ¼). Each run begins with a rough one in PBEsol, which in a charged cell gives a BRMIX warning, as it starts from neutral atoms. Every run is a single point at a structure that r²SCAN relaxed in our DFT code, in a cell that a learned potential had quenched. A defect's structure is a minimum from a search about one site. It needn't be the lowest there, nor its charge the stable one. The cell has one defect for about 100 O, and a uniform background cancels any charge. Its O are matched to the perfect film's by the least movement, which also names any vacant site, and a distance from the defect is from the nearest of that site and its H. r²SCAN and LAK are meta-GGAs, and HSE06 is a screened hybrid. A shift is a core electron's binding energy, as XPS sees it, less its element's mean in the perfect cell. An initial-state shift has no hole, and is that of the depth of r²SCAN's 1s level, for the metals too. A shift with the hole comes from the cost in total energy of taking an electron from one atom's O 1s, In 3d, Ga 2p or Zn 2p shell and out of the cell, while the valence electrons relax, without spin, and the atoms and the other core electrons are held. That cost less the 1s level's depth is set against its mean over eight O, or two atoms of that metal, drawn at random from the perfect cell, and the difference is added to the initial-state shift. A defect's cell is aligned with the perfect one on the levels of the half of the atoms that lie furthest from the defect. The atoms described are any hydroxyl's O, the nearest metal to any H on metal and, where electrons are trapped, the nearby metal or pair of metals whose spheres gain most s electrons in r²SCAN. Beside an H, those must also match the metals that hold the electrons in our DFT code. If that leaves no O or no metal, the most changed one is added, which is that within 4 Å whose 1s level the defect moves most, up or down. In, Ga and Zn count as bonded to O within 2.65, 2.35 and 2.5 Å, and to H within 2.45, 2.2 and 2.25, and H to O within 1.3.", "film's_making": "The film is modelled by 8 cubic, periodic and stoichiometric cells of 168 atoms, with no surface and no hydrogen of their own. A learned potential cooled each from a melt, at 10 K/ps from 1,900 to 700 K, at no pressure. r²SCAN relaxed the cells to zero pressure, though a cube keeps a shear stress of about 1 GPa, and aged them: it put a vacancy (neutral, and +2) or a proton at each O, or a hydride beside each metal atom, relaxed, undid that and relaxed again, and kept any form that was over 0.04 eV lower with no O–O or metal–metal bond. A wider search can still find lower ones. A sputtered or ALD film isn't made so, and its structure may differ.", "known_errors": "An initial-state shift can have the wrong sign beside a defect: in our first 450 or so defects, r²SCAN's hole added 0.4 to 1.0 eV at a hydroxyl, and took 0.3 to 1.0 eV from a metal with trapped electrons, 0.2 ± 0.1 from a hydride's metal and 0.1 ± 0.2 from an O beside a vacancy. Beside a charged defect that was alone, with no free carriers, the shifts would be roughly 0.2 eV higher for each positive charge and lower for each negative one, which can be 100% of them, and that isn't added. The few drawn atoms leave the zero of the shifts with a hole unsure by about 0.04 eV, or 8% of a shift of 0.5 eV. In five defects' cells, a cutoff of 600 eV or four k-points moved r²SCAN's shifts by at most 0.01 eV, or 2% of their mean size. Between gases, such shifts were within about 5% of those of PySCF with all electrons, though each metal had only two or three gases. No larger cell was tried, and no second code has repeated a film.", "lab_check": "Against hydroxyls' measured O 1s shifts in eight crystalline hydroxides and oxyhydroxides, r²SCAN's were 14% (0.16 eV) off on average, mostly too small, which passes our bar of 25%. LAK's and HSE06's were 12% off. In amorphous InGaZnO₄, ZnGa₂O₄ and ZnAl₂O₄, seven separations of O 1s from a metal's line, less the same in that metal's own oxide, were 92% (0.23 eV) off in r²SCAN, which misses that bar, though the sources themselves scatter by 0.1 to 0.3 eV. The shifts of metal–metal bonds in GaSe and InSe had the right sign and were 33% too small, but are too few for a test. No shift at a vacancy or a hydride was checked.", "series": "XPS shifts: added H atoms in amorphous In–Ga–Zn oxide (In:Ga:Zn = 3:1:1)", "cell": {"name": "cell 6, site 71", "atoms_with_no_defect": "In42 Ga14 Zn14 O98", "side_Å": 13.04, "film's_density_g/cm³": 6.27}, "charge": "−1", "hydrogen_is": "a hydroxyl", "atoms_within_4_Å_of_the_defect_or_described_below,_by_their_numbers_in_this_cell,_xyz_in_Å": "H 168: 0.00 0.00 0.00; O 71: -0.46 -0.60 -0.67; O 141: 0.93 0.65 1.05; Zn 69: -0.71 1.35 1.99; In 27: -1.52 -1.89 0.87; O 134: -2.00 0.05 1.64; In 0: 2.29 1.22 -0.38; Ga 42: -2.06 -0.12 -1.62; In 23: 1.98 -1.00 1.94; Zn 63: 0.62 -2.30 -1.74; O 140: 0.47 -2.45 1.61; O 111: 1.05 2.03 -1.91; O 75: -1.37 2.78 0.80; O 101: -1.74 1.60 -2.41; O 121: -0.78 -3.23 -0.71; In 24: -0.91 3.10 -1.27; O 73: -1.24 -0.75 -3.16; O 147: 3.40 -0.95 0.44; O 95: 1.71 -1.04 -2.94; In 21: 0.36 0.63 -3.55; Ga 45: -4.34 0.58 -1.04", "about_this_form": ["A wider search in r²SCAN has since found a lower form at this site and charge.", "Its H is bonded as at charge +1, and metals nearby trap the two further electrons. Except in Ga-rich films with no In, such forms nearly always lie over their site's form at +1 in HSE06, even with the Fermi level at the conduction edge.", "The film doesn't go back once this defect is undone, so its changes include a lasting rearrangement."], "atoms": [{"line": "O 1s of atom 71", "is": "a hydroxyl's O", "neighbours_(and_how_many_O_each_metal_has)": "Ga at 1.93 Å (3 O), In at 2.27 Å (6 O), Zn at 2.28 Å (5 O); H at 1.004 Å", "from_the_defect_Å": 1.0, "in_the_perfect_film": "Ga at 1.86 Å (4 O), Zn at 2.06 Å (5 O), In at 2.34 Å (6 O), In at 2.48 Å (5 O)", "moved_from_there_Å": 0.49, "initial-state_shift_in_r²SCAN_eV": 0.38, "of_which_the_change_from_the_perfect_film_eV": 0.53, "shift_with_the_hole_eV": {"r²SCAN": 0.82, "LAK": 0.91, "HSE06": 0.8}}, {"line": "Ga 2p of atom 42", "is": "a metal with a share of the trapped electrons", "neighbours": "O at 1.86, 1.93 and 1.93 Å; nearest metal Ga at 2.45 Å", "from_the_defect_Å": 2.62, "in_the_perfect_film": "O at 1.82, 1.83, 1.85 and 1.86 Å; nearest metal In at 2.86 Å", "moved_from_there_Å": 0.5, "s_electrons_gained_in_r²SCAN": 0.11, "initial-state_shift_in_r²SCAN_eV": 0.02, "of_which_the_change_from_the_perfect_film_eV": 0.28, "shift_with_the_hole_eV": {"r²SCAN": -0.48, "LAK": -0.49, "HSE06": -0.55}}, {"line": "Ga 2p of atom 45", "is": "a metal with a share of the trapped electrons", "neighbours": "O at 1.89, 1.89 and 1.93 Å; nearest metal Ga at 2.45 Å", "from_the_defect_Å": 4.5, "in_the_perfect_film": "O at 1.87, 1.88, 1.89 and 1.89 Å; nearest metal Ga at 3.00 Å", "moved_from_there_Å": 0.28, "s_electrons_gained_in_r²SCAN": 0.09, "initial-state_shift_in_r²SCAN_eV": 0.04, "of_which_the_change_from_the_perfect_film_eV": 0.12, "shift_with_the_hole_eV": {"r²SCAN": -0.44, "LAK": -0.47, "HSE06": -0.49}}], "other_atoms_within_4_Å": {"columns": "the atom (and its neighbours), its distance from the defect in Å, its initial-state shift in r²SCAN, and the change in that from the perfect film, in eV", "rows": ["O 141 (In2Zn, was In3Zn) 1.55 0.12 0.23", "Zn 69 (4 O) 2.51 -0.23 0.27", "In 27 (6 O) 2.57 -0.47 -0.17", "O 134 (In2Zn) 2.59 -0.46 0.14", "In 0 (5 O) 2.62 0.26 0.02", "In 23 (5 O) 2.95 0.06 0.11", "Zn 63 (5 O) 2.95 0.04 -0.01", "O 140 (In4) 2.97 0.06 -0.06", "O 111 (In4) 2.98 0.56 0.05", "O 75 (In2Zn2) 3.20 0.17 0.11", "O 101 (In2Ga2, was InGa2) 3.38 0.02 -0.01", "O 121 (In3Zn) 3.39 -0.36 -0.41", "In 24 (6 O) 3.47 -0.11 0.08", "O 73 (InGaZn) 3.48 -0.55 -0.38", "O 147 (In4, was In3) 3.55 -0.06 0.08", "O 95 (In3Zn) 3.56 0.19 0.07", "In 21 (6 O, was 5 O) 3.62 0.48 0.02"]}, "initial-state_shifts_in_r²SCAN_of_the_cell's_97_O_other_than_a_hydroxyl's": {"mean_change_from_the_perfect_film_of_the_10_within_4_Å_eV": -0.02, "greatest_eV": {"here": 0.75, "at_the_same_sites_in_the_perfect_film": 0.77}, "number_over_+0.8_eV": {"here": 0, "at_the_same_sites_in_the_perfect_film": 0}}, "rough_addition_to_the_shifts_beside_the_defect_if_it_were_alone,_with_no_background_or_free_carriers,_as_a_point_charge_in_the_film's_calculated_static_permittivity_eV": -0.19, "mean_seconds_for_one_hole_on_16_vCPUs,_with_the_last_two_starting_from_r²SCAN's_orbitals": {"the start in PBEsol": 273, "r²SCAN": 432, "LAK": 649, "HSE06": 2964}, "run_times": ["r²SCAN ground state, with core levels and field gradients, in VASP, 2 runs (168 to 169 atoms): 492 to 889 s each on 16 vCPUs (Intel Xeon).", "single points with a core hole in r²SCAN, then LAK, then HSE06, in VASP, 3 runs (169 atoms): 3,409 to 5,135 s each on 16 vCPUs (AMD EPYC, Intel Xeon).", "LAK ground state, with core levels and field gradients, in VASP (169 atoms): 675 s on 16 vCPUs (Intel Xeon).", "HSE06 ground state, with core levels and field gradients, in VASP (169 atoms): 4,124 s on 16 vCPUs (AMD EPYC)."]}